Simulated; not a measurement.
{"property": "adsorption energy", "adsorbate": "GaI3", "adsorbate_name": "gallium triiodide", "adsorbate_formula": "GaI3", "surface": "bare Cu(111)", "series": ["Adsorption of compounds of Ga on bare Cu(111), changing the ligands", "Adsorption of the compounds MI3 on bare Cu(111), changing the central atom M", "Adsorption of GaI3 on the metals, nitrides and oxides that meet in selective deposition, changing the surface"], "definition": "The energy of the slab with one adsorbate, less those of the relaxed clean slab and the free adsorbate, so that a negative one means binding. It has no zero-point, thermal or spin–orbit term.", "method": "Plane-wave PAW DFT, with a dipole correction and Gaussian smearing of 0.2 eV, extrapolated to none. r²SCAN+rVV10 relaxed the slabs at a cutoff of 570 eV with a shifted 2×2 mesh, and their energies are single points with a shifted 4×4 mesh. rev-vdW-DF2 and vdW-DF2 each relaxed the lowest structure and its references again, with no search of its own (so a looser form may be lower in it) and with the slab scaled to its own lattice, at 510 eV (570 for vdW-DF2). The free adsorbate is in a box, at Γ with 0.01 eV of smearing. The DFT code's cutoffs are the middle of a smooth edge, and its single points have its search for lower electronic states. The slab's runs have no spin.", "slab": "The slab was cut from the bulk crystal, with 4 atomic layers. The lowest 2 are held at the bulk's places. Its cell has 64 Cu, and one adsorbate on one side, which is 1.14 per nm².", "search": "The learned potential PET-MAD with D3 and another learned potential proposed poses from 208 starts and 48 further moves. DFT took a few steps in 13 trials, and went on to relax 7. The search was for the whole molecule, and didn't look for its reactions, whose products may lie much lower. Starts were put in contact, so a barrier may lie between the gas and a structure here.", "known_errors": "Against 16 measured energies of NH₃ and small organic molecules on Cu, Ag, Au and Pt, r²SCAN+rVV10 failed our check. It missed them by 0.22 eV on average (31% of their mean), always binding too strongly, and changes between like cases by 0.22 eV (42%). The other methods' errors in the energies were 11% in rev-vdW-DF2, 34% in vdW-DF2 and 55% in RPBE (4 cases). None of those adsorbates had Ga. Against the RPA on its own structures, on Cu, Ru, Mo and TiN, r²SCAN+rVV10 bound molecules more strongly by 0.42 eV on average (44%, in 38 cases), and atoms and radicals by 0.45 eV (12%, in 17). rev-vdW-DF2 did so by 21% and 13%. In 70 random cases, two searches that were at least as thorough as this one differed by over 0.05 eV in five (by up to 1.2 eV, or about 50%), and in a sixth only one of them found a minimum with the molecule whole. So a lower structure is missed in a few per cent or more. In 25 cases, 1.3 to 2 times the area moved the energy by 0.02 eV on average (1%), and 0.19 at most. On ten metallic faces two more held layers moved CO's and O's energies by 0.06 eV on average (2%), and by 0.13 at most.", "notes": ["The energies count from a single molecule, but its vapour can be largely dimers or larger clusters, from which it would bind less strongly."], "doubts": ["Some of these results are doubtful; see the notes after them."], "adsorption_energy_eV": {"r²SCAN+rVV10": -2.98, "rev-vdW-DF2": -2.73, "vdW-DF2": null}, "why_null": {"vdW-DF2": "It didn't keep this form in that functional. It is split into Ga (with no bond to the surface) and 3 × I (bonded to the surface's Cu). Within the adsorbate 3 Ga–I bonds opened."}, "agreement": "The 2 functionals agree on the sign. They span 0.25 eV, or 8% of r²SCAN+rVV10's value.", "lower_product_from_another_start": {"about": "So in r²SCAN+rVV10 the whole adsorbate is at best metastable. The barrier to this wasn't calculated and may be high, and other products may lie lower.", "binding": "It is split into GaI (bonded to the surface's Cu) and 2 × I (bonded to the surface's Cu). Within the adsorbate 2 Ga–I bonds opened.", "energy_from_the_same_zero_eV": {"r²SCAN+rVV10": -3.74, "rev-vdW-DF2": null, "vdW-DF2": null}, "why_null": {"rev-vdW-DF2": "It didn't keep this form in that functional. It is split into Ga (bonded to the surface's Cu) and 3 × I (bonded to the surface's Cu). Within the adsorbate 3 Ga–I bonds opened.", "vdW-DF2": "It didn't keep this form in that functional. It is split into Ga (bonded to the surface's Cu) and 3 × I (bonded to the surface's Cu). Within the adsorbate 3 Ga–I bonds opened."}}, "in_r²SCAN+rVV10": {"geometry": {"about": "A bond here is a distance within 0.4 Å of the sum of two covalent radii, or 0.3 Å with H.", "binding": "3 of its I are each bonded to 3 Cu of the surface.", "bonds_to_the_surface": {"adsorbate I (which had bonds to 1 Ga) to surface Cu": {"ang": [2.73, 2.73, 2.73, 2.77, 2.77, 2.78, 2.78, 2.79, 2.79], "bond_index_ICOBI": [0.14, 0.14, 0.14, 0.13, 0.13, 0.12, 0.13, 0.12, 0.12]}}, "height_of_its_lowest_I_over_the_outermost_Cu_ang": 2.36, "its_most_changed_bonds_free_and_adsorbed_ang": {"Ga–I": [[2.46, 2.99], [2.461, 2.987], [2.461, 2.972]]}, "largest_move_in_the_slab_but_for_H_ang": {"Cu": 0.04}, "shortest_distance_to_its_periodic_images_ang": 6.55}, "parts_of_the_energy_eV": {"straining_the_slab": 0.05, "straining_the_adsorbate": 3.27, "joining_the_two_in_those_shapes": -6.3}, "rVV10's_term_within_the_whole_eV": -0.79, "bader_charges_e": {"net_on_the_adsorbate's_atoms": -0.64, "at_its_closest_bonds_before_and_after": {"adsorbate I (which had bonds to 1 Ga)": [-0.34, -0.38], "surface Cu": [-0.03, 0.05]}}, "dipole_of_the_free_adsorbate_debye": 0.01, "work_function_clean_and_covered_eV": [4.93, 4.14], "d_band_centre_of_the_clean_site_from_the_fermi_level_eV": {"Cu": -2.6}, "vibrations": {"about": "Harmonic and unscaled. The slab is fixed but for atoms bonded to the adsorbate (unless 6.5 or more times as heavy as their partner), so some modes are partly the slab's. The zero-point change is with all of it fixed. The adsorbed list has only modes with over 12% of their kinetic energy on the adsorbate, so it may lack the Cu–I stretching against the surface, in which mostly the slab's lighter atom moves. Modes against the surface are rough, and those under 100 cm⁻¹ aren't listed.", "free_per_cm": [286, 285, 159], "adsorbed_per_cm": [116], "change_of_zero_point_energy_on_adsorption_eV": -0.01}, "other_relaxed_structures": [{"binding": "Its Ga is bonded to 3 Cu of the surface; 3 of its I are each bonded to 1 Cu of the surface.", "closest_bonds": ["adsorbate Ga (which had bonds to 3 I) to surface Cu, 2.48 Å", "adsorbate Ga (which had bonds to 3 I) to surface Cu, 2.49 Å"], "energy_from_the_same_zero_eV": -2.9}], "structure": {"about": "In Å, from the slab's nearest atom, with z along the outward normal.", "cell_ang": [[10.07, 0.0, 0.0], [-5.035, 8.721, 0.0], [0.0, 0.0, 27.0]], "adsorbate": ["Ga 0.04 2.95 3.91", "I 1.22 0.71 2.33", "I 1.34 5.10 2.33", "I -2.50 2.98 2.33"], "nearest_atoms_of_the_slab": ["Cu 0.00 0.00 0.00", "Cu 2.56 4.38 0.00", "Cu -2.51 4.41 0.01", "Cu -1.26 2.20 -0.02", "Cu 1.29 2.19 -0.01", "Cu 1.27 6.59 -0.01", "Cu 0.02 4.40 -0.01", "Cu 2.56 0.01 -0.01", "Cu -3.78 2.19 -0.01", "Cu 3.80 6.57 -0.06", "Cu 1.27 -2.17 -0.05", "Cu -5.02 4.39 -0.05", "Cu -2.51 0.01 -0.05", "Cu -1.25 6.58 -0.05", "Cu 3.81 2.20 -0.05"]}}, "as_the_other_functionals_relaxed_it": {"rev-vdW-DF2": {"lattice_longer_by_percent": 1.3, "bond_from_its_I_to_Cu_ang": 2.75}}, "orbital_levels_from_the_vacuum_eV": {"about": "An empty level within 1.2 eV of the vacuum is left out.", "r²SCAN+rVV10": {"free_adsorbate": {"highest_filled": -6.93, "lowest_empty": -3.19}}}, "notes_on_the_results": {"doubts": ["It counts as whole, but has 3 Ga–I bonds stretched by over 18%, and so has gone part of the way to a reaction."]}, "runs_below": "They are those on the slab with its adsorbate, and any that ran out of memory. The references' had like inputs, and are left out with their warnings. The first steps were stopped after six on purpose, which the DFT code can call a failure.", "run_times": ["relaxations with a learned potential, and not DFT (68 atoms): 16 s on one shared H100.", "search for poses with the learned potential PET-MAD-S 1.6.0 and D3 (68 atoms): 901 s on 16 vCPUs (AMD EPYC).", "r²SCAN+rVV10 first steps from several poses in the DFT code, 4 runs (68 atoms): 361 to 770 s each on 8 vCPUs (AMD EPYC, Intel Xeon).", "r²SCAN+rVV10 relaxation, 4 runs (68 atoms): 80 to 351 s each on 8 vCPUs (AMD EPYC).", "r²SCAN+rVV10 forces at displaced structures, for vibrations, in the DFT code, 2 runs (68 atoms): 5,671 to 6,734 s each on 8 vCPUs (AMD EPYC, Intel Xeon).", "r²SCAN+rVV10 single point, 5 runs (68 atoms): 228 to 636 s each on 16 vCPUs (AMD EPYC).", "rev-vdW-DF2 relaxation, 2 runs (68 atoms): 81 to 149 s each on 8 vCPUs (AMD EPYC, Intel Xeon).", "rev-vdW-DF2 single point, 2 runs (68 atoms): 62 to 66 s each on 16 vCPUs (AMD EPYC).", "vdW-DF2 relaxation, 2 runs (68 atoms): 127 to 140 s each on 8 vCPUs (AMD EPYC).", "vdW-DF2 single point, 2 runs (68 atoms): 64 to 117 s each on 16 vCPUs (AMD EPYC)."]}